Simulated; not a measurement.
{"formula": "Rh3PtSn2", "space_group": "Pmc2_1", "property": "optical response and colour of a metal", "method": {"name": "r²SCAN", "program": "dft", "known_error": "In our tests on 21 metals, its reflectance near 633 nm missed the measured one by 4 percentage points in the median, but by 19 to 28 in copper, TiN and AuAl₂, and in an earlier test by 38 in VN."}, "notes": ["The spectrum is that of independent particles, without local fields or spin–orbit coupling. The free electrons' damping isn't calculated, but taken as 0.1 eV. The transitions between bands are smeared by 0.1 eV, and their lifetimes, which would smooth peaks and dips, are left out.", "A reflectance is a flat surface's at normal incidence, and the colour is that of its mirror reflection in daylight. They and ε are means over polarisations. The film is free-standing and has that mean ε, and the sunlight is AM1.5G. The sphere is far smaller than the wavelength, and a value for a range is a mean over photon energy.", "The lowest plasmon is taken as the first energy at which ε₁ rises through zero with an ε₂ under 2, or under 5 if that zero is sharp. The strongest peak of energy loss can lie far higher. Over 8 eV ε₁ often grazes zero, so the plasmon can be many eV wide, and another zero could have counted. Its energy hasn't been tested against measurement."], "structure": {"cell": {"a": 4.282, "b": 8.051, "c": 5.581}, "sites": [["Rh", "2a", 0, 0.0284, 0], ["Rh", "2a", 0, 0.3217, 0.3661], ["Rh", "2b", 0.5, 0.182, 0.7067], ["Pt", "2b", 0.5, 0.4715, 0.0784], ["Sn", "2a", 0, 0.3439, 0.843], ["Sn", "2b", 0.5, 0.1437, 0.2374]], "relaxed_in": "r²SCAN", "starting_structure": "a calculated one from the Alexandria database"}, "values": {"unscreened_plasma_energy_of_free_electrons_eV": 2.81, "least_unscreened_plasma_energy_over_polarisations_eV": 2.45, "polarisation_of_plasmon_and_onset": "along b", "lowest_plasmon_eV": 19.68, "interband_onset_eV": null, "reflectance_percent": {"450 nm": 49, "550 nm": 55, "633 nm": 57, "650 nm": 58}, "permittivity_at_633_nm": {"ε1": -2.9, "ε2": 21}, "interband_ε2": {"0.5 eV": 67, "0.75 eV": 47, "1 eV": 36, "1.25 eV": 43, "1.5 eV": 31, "2 eV": 20, "3 eV": 12, "5 eV": 8.2}, "plasmonic_quality_−ε1/ε2_at_633_nm": 0.14, "colour_CIELAB": {"L*": 79, "a*": 0, "b*": 5, "C*": 5}, "sunlight_absorbed_by_an_opaque_piece_percent": 41, "daylight_through_a_10_nm_film_percent": 24, "width_of_hyperbolic_range_eV": 0.0, "absorption_of_a_small_sphere_in_water_um2_per_um3": {"400 to 700 nm": 17, "700 to 1350 nm": 4.1}, "mean_interband_ε2_from_800_to_2500_nm": 43}, "ground_state": {"method": "r²SCAN", "program": "dft", "energy_above_hull_meV_per_atom": 15, "magnetic_order": "none"}, "notes_on_the_results": {"notes": ["The free electrons' plasma energy is 2.81 eV (2.5 along a, 3.4 along b and 2.5 along c). The plasmon is given for light polarised along b, where the crystal conducts best. That polarisation's ε₁ first rises through zero at 3.34 eV, but with an ε₂ of 8.0 that is too damped to count as a plasmon. The lowest zero that is sharp, or has little loss, is the plasmon at 19.68 eV.", "For light polarised along b, the ε₂ of the transitions between bands is already over 1 at 0.3 eV, the lowest energy that is looked at, so no onset is given. A clear window, in which it stays under 1 just above the plasmon, is looked for only where the plasmon lies under 5 eV.", "At 633 nm, by axis, ε is 0.68 + 24i along a, −6.3 + 20i along b and −3.0 + 19i along c. Depending on the polarisation, it reflects 56% along a, 60% along b and 56% along c, a contrast of 5 points by the unrounded values.", "The absorption of a small sphere of it in water has no strong, clear peak between 0.5 and 5 eV, but rises to 47 μm² per μm³ by 5 eV. The sphere's plasmon needs ε₁ near −3.5 and a small ε₂.", "From 0.3 eV, the lowest energy that is looked at, to 2.24 eV, ε₁ is negative for one polarisation and positive for another, and that is the widest of several such stretches. But to count as hyperbolic it has to be larger in size than ε₂ in both, and no such range is 0.05 eV wide. Within that stretch it comes nearest at 0.46 eV, where ε is −6.7 + 55i along a, −49 + 106i along b and 31 + 73i along c."]}, "run_times": {"this_property": ["r²SCAN single point with independent-particle optics (12 atoms, 320 k-points, 160-point k-mesh for the optics, 197 bands, k·p interpolation between the k-points): 3.0 min on 4 vCPUs (AMD EPYC)."]}}